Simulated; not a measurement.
{"formula": "Cs2CuF5", "space_group": "P4/mmm", "property": "band gap", "method": {"name": "HSE06, without phonons or spin–orbit coupling", "program": "dft", "known_error": "In our tests on 44 magnetic insulators of 3d metals, HSE06 missed the measured gap, mostly an edge of absorption, by 0.7 eV on average, and was usually too wide."}, "notes": ["Whether the gap is direct is judged in the zone of the magnetic cell, which is twice as large as the crystal's primitive cell and folds its bands.", "Excitations within a partly filled d shell can absorb light far below this gap.", "The remaining notes are on the crystal's structure and ground state.", "r²SCAN can choose the wrong magnetic order, or give one to a crystal that really has none."], "values": {"band_gap_eV": 3.46, "gap_type": "indirect, but nearly direct", "least_direct_gap_eV": 3.49}, "structure": {"cell": {"a": 6.574, "c": 3.917}, "sites": [["Cs", "2e", 0, 0.5, 0.5], ["Cu", "1a", 0, 0, 0], ["F", "1b", 0, 0, 0.5], ["F", "4j", 0.202, 0.202, 0]], "relaxed_in": "r²SCAN", "starting_structure": "a calculated one from the Alexandria database"}, "ground_state": {"method": "r²SCAN", "program": "dft", "energy_above_hull_meV_per_atom": 0, "band_gap_eV": 1.27, "magnetic_order": "antiferromagnetic"}, "run_times": {"this_property": ["HSE06 single point with band energies (16 atoms, 3×3×3 k-mesh, bands at 5 k-points, spin-polarised): 37 s on 16 vCPUs (Intel Xeon)."]}}